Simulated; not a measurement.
{"formula": "MgMoO4·H2O", "space_group": "P-1", "property": "point defect", "of": {"defect": "H vacancy", "site": ["H", "2i", 0.424, 0.9057, 0.8126]}, "method": {"name": "r²SCAN supercell at one k-point, searched from several starting structures in PBEsol, corrected for its size, and set against HSE06's band edges", "program": "VASP 6.6.1, with our DFT code for the band edges and the permittivity, and pydefect 0.10.1 for the correction"}, "notes": ["The remaining notes are on the crystal's structure and ground state.", "In a wide-gap oxide of Ti, V, Nb, Ta, Mo or W, the gap in r²SCAN is typically 0 to 15% below the measured edge of absorption, by our tests."], "caution": "Some of these results are doubtful; see the notes after them.", "values": {"host_band_gap_eV": 5.69, "stable_charges": [2, 1, 0, -1], "transition_levels": [{"charges": "+2/+1", "above_valence_band_eV": 0.66, "below_conduction_band_eV": 5.04}, {"charges": "+1/0", "above_valence_band_eV": 1.75, "below_conduction_band_eV": 3.94}, {"charges": "0/-1", "above_valence_band_eV": 2.28, "below_conduction_band_eV": 3.41}], "formation_energy_with_fermi_level_at_valence_band_top_eV": {"+3": -0.04, "+2": -0.33, "+1": 0.32, "0": 2.08, "-1": 4.36}, "formation_energy_with_fermi_level_in_mid_gap_eV": 1.51, "growth_for_these_energies": {"favours_the_defect": "most", "chemical_potentials_from_elements_at_0_K_eV": {"H": -1.07}, "in_equilibrium_with": ["O₂ gas at 1000 K and 1 bar", "solid MgMoO₄ from the Materials Project"]}, "opposite_growth": {"chemical_potentials_from_elements_at_0_K_eV": {"H": -0.71}, "in_equilibrium_with": ["H₂ gas at 1000 K and 1 bar"], "adds_to_formation_energy_eV": 0.36}, "unpaired_electrons": {"+2": 1, "+1": 0, "0": 1, "-1": 0}, "capture_of_a_carrier": {"charge_before": 0, "captures": "electron", "zero_phonon_line_eV": 3.41, "relaxation_energy_eV": 2.14, "mean_phonon_energy_meV": 69, "huang_rhys_factor": null, "classical_barrier_to_nonradiative_capture_eV": 0.19, "emission_peak_if_radiative_eV": 1.28, "emission_width_at_300_K_eV": 0.97}}, "structure": {"cell": {"a": 5.656, "b": 5.832, "c": 6.889, "alpha": 100.8, "beta": 95.12, "gamma": 106.34}, "sites": [["Mg", "2i", 0.1405, 0.2092, 0.1937], ["Mo", "2i", 0.2449, 0.3787, 0.7489], ["O", "2i", 0.1202, 0.1386, 0.8758], ["O", "2i", 0.1428, 0.2687, 0.4944], ["O", "2i", 0.1425, 0.6342, 0.8303], ["O", "2i", 0.4085, 0.0295, 0.2173], ["O", "2i", 0.4243, 0.5292, 0.2066], ["H", "2i", 0.3691, 0.8525, 0.1895], ["H", "2i", 0.424, 0.9057, 0.8126]], "relaxed_in": "r²SCAN", "starting_structure": "a measured one from the Crystallography Open Database"}, "ground_state": {"method": "r²SCAN", "program": "our DFT code", "energy_above_hull_meV_per_atom": 0, "magnetic_order": "none"}, "notes_on_the_results": {"notes": ["Charges from +3 to −1 were calculated, in a supercell of 90 atoms whose images lie 9.8 Å apart. There, at one mean-value k-point, away from Γ, VASP relaxed ten defect structures with PBEsol, and then, with r²SCAN, the best at each charge that the defect held. A relaxation stops, often at its first step in the second functional, once it is predicted to gain under 4 meV more in the first or 8 meV in the second, and that gain is counted. One that runs out of steps may have up to 50 meV left. The size correction (after Kumagai and Oba) uses a static permittivity of 5.4 to 7.4 by axis. Of two sites it is on the one that is lowest at a charge of −1, by 0.14 eV in PBEsol. Its other charges were started only there, and on another site its levels may differ.", "Aligned by the mean electrostatic potential, HSE06's valence-band top lies 0.74 eV below r²SCAN's, and its conduction-band bottom 0.38 eV above r²SCAN's, whose gap is 4.57 eV with the supercell's settings. Unless it is said below, a deep level stays put while those edges move, so its depth changes by that edge's shift.", "At a charge of −1, one H atom nearby moves 1.3 Å, to lie between two empty sites, and then has 2 O at 1.22 to 1.25 Å. At a charge of 0, with one unpaired electron and 91% of the atoms' spin on two O, one O atom nearby moves 1.3 Å away from the site, and then has 1 H at 0.98 Å. At a charge of +1, one O atom nearby moves 1.6 Å away from the site, and then has 1 H at 1.08 Å. At a charge of +2, with one unpaired electron and 89% of the atoms' spin on two O, one O atom nearby moves 1.2 Å away from the site, and then has 1 O at 1.36 Å, while one other O atom moves 0.7 Å.", "At a charge of +3 it or the atoms near it can rearrange, but the best such structure that was found misses being stable by 0.29 eV where it comes nearest: one O atom nearby moves 1.6 Å away from the site, and then has 2 O at 1.43 to 1.47 Å.", "At a charge of 0 the defect can capture an electron from the conduction-band bottom, which frees 3.41 eV. The atoms then move, by 7.3 amu^½ Å in mass-weighted distance, and give 2.14 eV to phonons, so the emission peaks at 1.28 eV. Of that relaxation, 0.30 eV is the correction for the cell's size, mostly for the ions' polarisation beyond it. The motion and its forces are only those within the cell. By the forces that set off that motion, the phonons' mean energy is 69 meV, and so the Huang–Rhys factor is 31. That makes the band 0.90 eV wide at half its height in the cold, and 0.97 eV at 300 K. The two states' parabolas cross 0.19 eV up, which is the classical barrier to capture without light. Any error in HSE06's gap passes into these energies. Stiff modes rule the phonons' mean energy, and far softer ones the atoms' motion, so that Huang–Rhys factor can't be trusted. The electron is taken from its band's edge, though by this method it first traps itself in this crystal, by 1.00 eV, which would lower the zero-phonon line by as much. In our tests in GaN, this method's emission peaks were 0.15 to 0.9 eV too low.", "H₂ and O₂ are taken as no richer than at 1000 K and 1 bar, and all else is at 0 K. With the Fermi level less than 0.17 eV above the valence-band top, or less than 1.34 eV below the conduction-band bottom, its energy is below zero, so it would form until it had pushed the Fermi level back.", "The size correction reaches 2.0 eV, so the energy at a charge of +3 is less sure. The level (+2/+1) lies inside r²SCAN's own valence band, and would leave the gap if it moved with that edge to HSE06's. By this method, the last hole at a charge of +2 is bound hardly more deeply, if at all, than one that traps itself in the perfect crystal, which gains 0.91 eV with its self-interaction avoided. So it may belong or pass to the host, and that charge may not be stable. Only the nearest neighbours are listed, so longer bonds may be left out. In such a compound of Mo, HSE06's gap may be too wide as well as too narrow, and the levels' depths err with it. The edges' error also passes into the formation energies of charged states, and of those with a shallow or localised carrier."], "on_the_method": {"known_error": "This sort of defect wasn't checked systematically, but donors' levels deeper than 0.1 eV were 0.4 eV from measured ones on average, and anion vacancies' 0.6 eV; formation energies were 0.5 eV off for Schottky and Frenkel pairs, nearly all in halides, and a like calculation of neutral oxygen vacancies was 0.8 eV off."}}, "run_times": {"this_property": ["Our DFT code, r²SCAN single point (18 atoms, 48 k-points): 9 s on 4 vCPUs (AMD EPYC).", "Our DFT code, HSE06 single point with band energies (18 atoms, 30 k-points, bands at 4 k-points): 66 s on 16 vCPUs (AMD EPYC).", "Our DFT code, r²SCAN single point with band energies (18 atoms, 100 k-points, bands at 4 k-points): 9 s on 16 vCPUs (AMD EPYC).", "Our DFT code, r²SCAN DFPT Γ-point phonons, permittivity and Born charges with their ground state (18 atoms, 48 k-points, further k-points of its own for the field's response): 34 s on 16 vCPUs (AMD EPYC).", "pydefect, finite-size charge corrections, 13 runs: 2 to 3 s each on 4 vCPUs (AMD EPYC), summing to 28 s.", "Its runs, timed or not, include those on the perfect crystal, and any on an element, but not those behind its hull of competing phases."]}}